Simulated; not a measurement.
{"molecule": "AsOBr2", "what": "The cross section and rate for the ionisation of dibromooxoarsenic by electrons, with its polarisability, in the gas", "formula": "AsBr2O", "about": "Each species is calculated as one molecule in vacuum, in its lowest form found. Molecules are chosen to fill series, and some have never been made.", "series": ["The ions of MOBr2, in the gas", "The ions of As(O)X2, in the gas", "The ions of AsOBrₙ, in the gas"], "method": {"structure": "The lowest form found of the neutral, a doublet, from starts that the learned potential OrbMol-v2 proposed. It was relaxed in ωB97X-D3(BJ), in PySCF.", "cross_section": "The binary-encounter-Bethe (BEB) model of Kim and Rudd (Phys. Rev. A 50, 3954), a formula with no fitted constant, on the binding and kinetic energies of Hartree–Fock orbitals from PySCF 2.15.1. Those are in def2-TZVP. The level with the largest share (91%) of the orbital that ωB97X-D3(BJ)'s ion lacks is moved to ωB97M-V's vertical ionisation energy, as is any that lies above that, and the others keep Hartree–Fock's energies, which are often too deep. The rates depend strongly on those levels, so they're rougher than the peak. It's the total over all the ions that a collision gives, but leaves out excitation followed by autoionisation. Orbitals of like energies are listed together. Atoms beyond Ne have that basis uncontracted, and SBKJC core potentials, after Huo and Kim (Chem. Phys. Lett. 319, 576). Ionisation from those cores is left out.", "on_G₀W₀'s_levels": "The same sum, on ωB97X-D3(BJ)'s orbitals in that basis, with their binding energies from PySCF's G₀W₀ (density-fitted, by analytic continuation), and with no level moved. Each estimates a band of the photoelectron spectrum, without spin–orbit coupling, though beyond about 20 eV a real band often breaks up into satellites. Levels that DFT puts deeper than 40 eV only keep DFT's energies, and are marked so. A level's make-up is Löwdin's, in the free atoms' orbitals. Each spin has levels of its own, which only roughly stand for the ion's multiplets.", "dipole_and_polarisability": "ωB97M-V without its VV10 term, in PySCF, with all electrons in x2c-TZVPPall and diffuse functions. The polarisability is the electronic part alone, from the dipole in small static fields."}, "checks_against_measurements": ["On 13 measured peak cross sections of main-group molecules (etchants, CO2 and halides of Si, Ga, Ge and Sn), BEB on Hartree–Fock's levels is off by a mean of 1.54 Å² (20.6%), and it misses the limits that were set beforehand (20% in values, 50% in their differences, and 85% of those with the right sign). Its mean signed error is -9.8%, and its largest is 3.71 Å². Its differences between related molecules are 38% off, and 10 of the 11 that are clearly not zero have the right sign. On those 13, BEB on G₀W₀'s levels is off by 22.7%, and misses the limits too. On 7 more (alcohols, oxides of nitrogen and C2H2), which are too few to judge, the two are off by 12.5% and 20.6%, or 16.1% and 19.5% with a rough value for SiMe4.", "The rates, and the cross sections away from the peak, aren't checked.", "On 240 measured photoelectron bands up to 20 eV, of 50 small closed-shell molecules with no metal (matched in order), G₀W₀ is off by a mean of 0.24 eV (1.6%) and at most 1.0 eV, which passes the limit of 3% that was set beforehand. On 58 measured first bands of closed shells, many with heavy atoms, G₀W₀ is off by a mean of 0.15 eV (1.3%) and at most 0.5 eV, which passes the limit of 3% that was set beforehand. Radicals' aren't checked.", "On 16 measured polarisabilities (of hydrides, halides, three metallocenes and OsO4), ωB97M-V is off by a mean of 0.31 Å³ (3.6%), which passes the limit of 6% that was set beforehand, as do its trends. It had no case like this one, so this counts as unchecked."], "doubts": ["Some of these results are doubtful; see the notes after them."], "vertical_ionisation_energy_eV": {"ωB97M-V": 10.15, "PBE0-D3(BJ)": 10.1, "r²SCAN-D4": 10.05, "B2GP-PLYP-D3(BJ)": 10.33, "CCSD(T)": 9.98}, "Hartree–Fock_orbitals_[binding_eV,kinetic_eV,electrons]": [[10.5, 22.4, 1, "moved to the ionisation energy"], [10.9, 23.4, 1], [11.7, 19.2, 2], [12.1, 19.2, 2], [12.5, 19.1, 2], [13.0, 31.8, 1], [13.2, 17.9, 1], [13.6, 16.3, 1], [14.0, 28.5, 1], [15.8, 41.2, 1], [16.2, 42.7, 1], [16.8, 44.5, 1], [16.9, 49.9, 1], [18.6, 57.0, 1], [21.1, 30.9, 1], [22.0, 32.5, 1], [28.6, 13.4, 2], [29.4, 13.9, 2], [35.5, 65.6, 1], [38.6, 74.8, 1], [561.7, 794.6, 2]], "BEB_cross_section_Å²": {"12 eV": 0.256, "15 eV": 1.84, "20 eV": 4.68, "30 eV": 8.37, "50 eV": 11.2, "70 eV": 11.6, "100 eV": 11.1, "200 eV": 8.58, "500 eV": 4.93, "1000 eV": 2.96}, "its_peak": {"eV": 68, "Å²": 11.6}, "BEB_rate_coefficient_for_Maxwellian_electrons_m³_per_s": {"kT = 2 eV": {"value": 2.5e-16, "with_the_methods'_highest_and_lowest_ionisation_energies": [2.4e-16, 2.6e-16]}, "kT = 3 eV": {"value": 2.3e-15, "with_the_methods'_highest_and_lowest_ionisation_energies": [2.3e-15, 2.4e-15]}, "kT = 5 eV": {"value": 1.6e-14, "with_the_methods'_highest_and_lowest_ionisation_energies": [1.6e-14, 1.6e-14]}, "kT = 10 eV": {"value": 8.4e-14, "with_the_methods'_highest_and_lowest_ionisation_energies": [8.4e-14, 8.4e-14]}}, "on_G₀W₀'s_levels": {"G₀W₀_levels_[binding_eV,kinetic_eV,electrons,make-up]": [[10.2, 29.4, 1, "48% Br 4p"], [11.1, 33.5, 1, "56% Br 4p, 36% O 2p"], [11.2, 22.9, 1, "93% Br 4p"], [11.2, 28.6, 2, "79% Br 4p, 20% O 2p"], [11.5, 28.7, 2, "76% Br 4p, 22% O 2p"], [11.7, 29.4, 1, "76% Br 4p, 23% O 2p"], [11.9, 21.6, 1, "90% Br 4p"], [12.0, 38.2, 1, "53% Br 4p, 46% O 2p"], [12.2, 24.5, 1, "81% Br 4p"], [13.1, 24.9, 1, "37% Br 4p, 32% As 4p"], [13.8, 39.6, 2, "48% O 2p, 23% Br 4p"], [14.2, 25.5, 1, "42% Br 4p, 29% As 4p"], [14.5, 44.1, 1, "54% O 2p, 22% Br 4p"], [14.6, 24.5, 1, "48% Br 4p, 27% As 4p"], [18.8, 27.1, 1, "39% As 4s, 20% Br 4p"], [19.3, 25.9, 1, "43% As 4s"], [24.7, 13.7, 2, "90% Br 4s"], [25.4, 16.3, 2, "76% Br 4s"], [29.5, 63.4, 1, "67% O 2s"], [30.5, 66.9, 1, "70% O 2s"], [523.8, 793.9, 2, "100% O 1s", "DFT's"]], "BEB_cross_section_Å²": {"12 eV": 0.367, "15 eV": 2.27, "20 eV": 5.47, "30 eV": 9.56, "50 eV": 12.7, "70 eV": 13.1, "100 eV": 12.5, "200 eV": 9.63, "500 eV": 5.51, "1000 eV": 3.3}, "its_peak": {"eV": 68, "Å²": 13.1}, "BEB_rate_coefficient_for_Maxwellian_electrons_m³_per_s": {"kT = 2 eV": 3.1e-16, "kT = 3 eV": 2.8e-15, "kT = 5 eV": 1.9e-14, "kT = 10 eV": 9.7e-14}, "agreement": "Its first level, at 10.20 eV, is within 1% of ωB97M-V's vertical ionisation energy without its spin–orbit shift. Its peak is 13% above that on Hartree–Fock's levels, and its rate at kT = 3 eV is 21% above theirs."}, "in_ωB97M-V": {"dipole_moment_D": 2.2, "mean_polarisability_Å³": 12.4}, "atoms_in_ωB97X-D3(BJ)_Å": "As 0.000 0.000 0.000; O -0.157 1.190 -1.094; Br -1.218 0.440 1.915; Br 2.168 -0.137 0.792", "notes_on_the_results": {"doubts": ["In ωB97M-V, AsOBr2⁺ at the neutral's structure is a mixture of spins (⟨S²⟩ is 0.18, against 0.00 for a pure singlet), and no energy is corrected for that."]}, "run_times": ["ωB97X-D3(BJ) relaxations of a neutral species, with its vibrations, and its single points in four functionals and with spin–orbit coupling, and its ions at that structure, its Hartree–Fock orbitals and its dipole in small fields, in PySCF (4 atoms): 743 s on 4 vCPUs (AMD EPYC).", "ωB97X-D3(BJ) single points of a neutral and its cation, with the neutral's Hartree–Fock orbitals and G0W0 levels, in PySCF (4 atoms): 138 s on 4 vCPUs (AMD EPYC)."]}